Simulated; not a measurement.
{"formula": "Rb3Li3Sb2", "space_group": "R-3m", "property": "relaxed structure and formation energy", "method": {"name": "r²SCAN+rVV10", "program": "dft"}, "notes": ["A learned potential took the relaxation's first steps, and DFT finished it. No distortion of lower symmetry was looked for, except any that an order of spins or orbitals brings, so the crystal may be unstable against one.", "The values with spin–orbit coupling rest on a further run, with no atom moved. All the others leave it out.", "The hull is built from a list of measured and predicted phases of these elements, in the same method. Most of those were relaxed by a learned potential and then loosely by DFT, which in a few left the potential's cell as it was.", "A label such as Rb1 counts that element's sites, in the structure's order.", "The formation energy is relative to bcc Rb, bcc Li and rhombohedral Sb.", "Our list of phases has no other structure of this formula, so none was compared.", "The gap in r²SCAN+rVV10 is typically 20 to 30% too narrow, by our tests."], "structure": {"cell": {"a": 6.43, "c": 23.896}, "sites": [["Rb", "3a", 0, 0, 0], ["Rb", "6c", 0, 0, 0.4002], ["Li", "9d", 0.5, 0, 0.5], ["Sb", "6c", 0, 0, 0.2473]], "relaxed_in": "r²SCAN+rVV10", "before_relaxation": {"source": "a calculated one, made by putting other elements into a structure from the Materials Project or the Crystallography Open Database and relaxing it with the learned potential PET-OMat", "space_group": "R-3m", "cell": {"a": 6.525, "c": 24.06}, "sites": [["Rb", "3a", 0, 0, 0], ["Rb", "6c", 0, 0, 0.4013], ["Li", "9d", 0.5, 0, 0.5], ["Sb", "6c", 0, 0, 0.2469]]}}, "values": {"formation_energy_eV_per_atom": -0.599, "energy_above_hull_meV_per_atom": 42, "cohesive_energy_eV_per_atom": 2.22, "band_gap_eV": 1.46, "gap_is_direct": false, "least_direct_gap_eV": 1.67, "density_g_per_cm3": 3.03, "volume_Å3_per_atom": 35.65, "magnetic_order": "none", "formation_energy_with_spin_orbit_eV_per_atom": -0.6, "band_gap_with_spin_orbit_eV": 1.42, "least_direct_gap_with_spin_orbit_eV": 1.53, "dimensions_of_bonding": 3, "is_polar": false, "nearest_neighbours_Å": {"Li–Sb": 2.68, "Rb–Sb": 3.65, "Rb–Rb": 4.04}, "neighbours": {"Rb1": "6 Rb at 4.04 Å and 6 Sb at 4.24 Å", "Rb2": "4 Sb (1 at 3.65 and 3 at 3.74 Å), 6 Li at 4.00 Å and 3 Rb at 4.04 Å", "Li": "2 Sb at 2.68 Å (180° apart), 4 Li at 3.21 Å and 4 Rb at 4.00 Å", "Sb": "3 Li at 2.68 Å and 7 Rb (1 at 3.65, 3 at 3.74 and 3 at 4.24 Å)"}, "lowest_mixture_of_other_formulas": [{"formula": "Rb2LiSb", "space_group": "Cmcm", "share_of_atoms": 0.5, "formation_energy_eV_per_atom": -0.599, "structure_is_from": "Alexandria"}, {"formula": "RbLi2Sb", "space_group": "Pmmn", "share_of_atoms": 0.5, "formation_energy_eV_per_atom": -0.684, "structure_is_from": "OQMD"}], "energy_above_that_mixture_meV_per_atom": 42}, "notes_on_the_results": {"notes": ["No moments survive from a start with parallel spins.", "The band gap is indirect, from a point near k = (0.14, 0.43, 1) to Γ. The least direct gap lies at Γ. Here k is in the reciprocal axes of the conventional cell."], "on_the_method": {"known_error": "On compounds with a large volume per atom in our tests, it missed measured formation enthalpies by 0.06 eV per atom and volumes by 1.7% on average. Its competing phases and elements may have used any of our builds. Put on one zero, their energies agreed within 0.13 meV per atom in nine of ten, but about one magnetic run in fifty ended in another state."}}, "run_times": {"relaxation_and_ground_state": ["The learned potential PET-MAD, first guess at the structure, which DFT may not use (8 atoms): 9 s on 4 vCPUs (AMD EPYC).", "r²SCAN+rVV10 single point, 2 runs (8 atoms): 7 s (25 k-points) and 9 s (36 k-points, spin-polarised) on 4 vCPUs (Intel Xeon).", "r²SCAN+rVV10 relaxation (8 atoms, 36 k-points, 5 steps): 11 s on 4 vCPUs (Intel Xeon).", "r²SCAN+rVV10 relaxation (8 atoms, 196 k-points, 4 steps): 9 s on 16 vCPUs (Intel Xeon).", "r²SCAN+rVV10 single point with band energies, 3 runs (8 atoms, 36 k-points): from 10 s (bands at 16 k-points) to 12 s (bands at 40 k-points) on 4 vCPUs (Intel Xeon), summing to 32 s.", "r²SCAN+rVV10+SOC single point with band energies (8 atoms, 25 k-points, bands at 9 k-points): 6 s on 16 vCPUs (Intel Xeon).", "Together these used 8.5 vCPU-minutes."]}}